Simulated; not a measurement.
{"formula": "ScPSe3S", "space_group": "P-1", "property": "band gap under pressure", "method": {"name": "r²SCAN+rVV10, from cells of slightly less and more volume with the shape and atoms relaxed, at 0 K", "program": "dft", "known_error": "In our tests of r²SCAN on nine mostly stiff crystals without moments, the gap's dE/d ln V was on average 1.0 eV from the measured one and its dE/dP 7 meV per GPa, though a soft crystal's error per GPa can be many times that."}, "notes": ["Its molecules, chains or layers are only weakly bound to one another, so the modulus, and any slope per GPa, is rough.", "The remaining notes are on the crystal's structure and ground state.", "The gap in r²SCAN+rVV10 is typically 20 to 30% too narrow, by our tests."], "structure": {"cell": {"a": 6.499, "b": 6.728, "c": 6.955, "alpha": 84.63, "beta": 89.45, "gamma": 78.54}, "sites": [["Sc", "2i", 0.2114, 0.1869, 0.0653], ["P", "2i", 0.3133, 0.7764, 0.8094], ["Se", "2i", 0.0642, 0.0531, 0.7401], ["Se", "2i", 0.119, 0.5439, 0.787], ["Se", "2i", 0.4127, 0.2636, 0.374], ["S", "2i", 0.4138, 0.7886, 0.0874]], "relaxed_in": "r²SCAN+rVV10", "starting_structure": "a calculated one from the Open Quantum Materials Database"}, "values": {"gap_slope_with_pressure_meV_per_GPa": -116, "gap_slope_with_log_volume_eV": 2.14, "least_direct_gap_slope_with_log_volume_eV": 2.77, "hydrostatic_bulk_modulus_GPa": 18.4}, "ground_state": {"method": "r²SCAN+rVV10", "program": "dft", "energy_above_hull_meV_per_atom": 5, "band_gap_eV": 1.42, "magnetic_order": "none"}, "notes_on_the_results": {"notes": ["With 2% less and more volume (steps of 0.02 in ln V), and the shape and atoms relaxed, the pressure changes by +0.40 and −0.34 GPa, which is a bulk modulus of 18.4 GPa. Each 1% of volume changes a by 0.13%, b by 0.20% and c by 0.63%, and the angles too.", "The r²SCAN+rVV10 gap changes by −43 meV when squeezed and by +42 meV when stretched, so dE/d ln V is 2.14 eV and dE/dP is −116.4 meV per GPa.", "The least direct gap changes by −56 meV when squeezed and by +55 meV when stretched, so its dE/d ln V is 2.77 eV and its dE/dP is −151.0 meV per GPa."]}, "run_times": {"this_property": ["r²SCAN+rVV10 relaxation in a fixed cell, 9 runs (12 atoms, 144 k-points): from 15 s (1 step) to 66 s (6 steps) on 16 vCPUs (AMD EPYC), summing to 5.4 min.", "r²SCAN+rVV10 single point with band energies, 3 runs (12 atoms, 36 k-points): from 12 s (bands at 84 k-points) to 12 s (bands at 69 k-points) on 16 vCPUs (AMD EPYC), summing to 36 s.", "Together these used 97 vCPU-minutes."]}}